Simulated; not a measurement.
{"formula": "Zr2Co3Cu", "space_group": "P6_3/mmc", "property": "magnetic ground state among collinear orders", "method": {"name": "r²SCAN", "program": "dft", "known_error": "On metals of V to Ni other than oxides and halides in our tests, it told rightly whether a magnet has a net moment or is an antiferromagnet in 82 of 96, made strong magnets' net moments 14% too large on average, and gave moments to 13 of 22 that have no magnetic order. Its competing phases and elements may have used any of our builds. Put on one zero, their energies agreed within 0.13 meV per atom in nine of ten, but about one magnetic run in fifty ended in another state."}, "notes": ["The moments are spins alone, and a site's is that within a sphere whose radius is about 0.4 of its atom's shortest bond.", "Moments that are too large can reverse the polarisation's sign, as they do in iron.", "r²SCAN puts the magnetic metals Cr, Fe and Co too low in energy beside many of their compounds, so one that has been made can seem unstable, most of all where that element is among its competing phases.", "In our tests r²SCAN made most magnetic metals' net moments too large, a few by over half. A weak moment can be several times too large, and even a large one may not be real."], "caution": "Some of these results are doubtful; see the notes after them.", "structure": {"cell": {"a": 4.876, "c": 8.329}, "sites": [["Zr", "4f", "1/3", "2/3", 0.0696], ["Co", "6h", 0.8302, 0.6604, 0.25], ["Cu", "2a", 0, 0, 0]], "relaxed_in": "r²SCAN", "starting_structure": "a calculated one from the Alexandria database"}, "values": {"magnetic_order": "ferromagnetic", "kind_of_order_is_decided_in_this_method": true, "net_moment_μB_per_formula_unit": 3.42, "magnetisation_T": 0.46, "site_moments_μB": {"Zr": -0.33, "Co": 1.62}, "spin_polarisation_at_fermi_level_percent": -30, "list_of_orders": [{"order": "parallel spins", "energy_meV_per_magnetic_atom": 0}, {"order": "spins opposed in none of the Co–Co pairs at 2.39 Å, none at 2.48 Å and half at 4.40 Å", "energy_meV_per_magnetic_atom": 4.4}, {"order": "spins opposed in none of the Co–Co pairs at 2.39 Å, none at 2.48 Å and all at 4.40 Å", "energy_meV_per_magnetic_atom": 12.0}, {"order": "spins opposed in none of the Co–Co pairs at 2.39 Å, 2/3 at 2.48 Å and 2/3 at 4.40 Å", "energy_meV_per_magnetic_atom": 44}]}, "ground_state": {"method": "r²SCAN", "program": "dft", "energy_above_hull_meV_per_atom": 61}, "notes_on_the_results": {"notes": ["By their coarse meshes of k-points, the list's energies can be several meV off.", "The polarisation is averaged over about 0.1 eV, and is negative since it favours the minority spin.", "The opposed moments on Zr are too small to count in the order's name, and over 0.5 μB they would make it ferrimagnetic.", "This is the lowest state found from 16 collinear starts. The list's distances and energies, per Co, are from rougher runs with fewer k-points, on the structure relaxed from parallel spins. With the two compared states relaxed and with the full k-points, the best other state lies 5.4 meV per Co higher. The list leaves out further states, from +45 up."]}}